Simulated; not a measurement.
{"formula": "Co3PtTe8", "space_group": "C2/m", "property": "relaxed structure and formation energy", "method": {"name": "r²SCAN+rVV10", "program": "dft", "known_error": "On layered crystals in our tests, it missed measured formation enthalpies by 0.08 eV per atom and volumes by 1.9% on average. Its competing phases and elements may have used any of our builds. Put on one zero, their energies agreed within 0.13 meV per atom in nine of ten, but about one magnetic run in fifty ended in another state."}, "notes": ["A learned potential took the relaxation's first steps, and DFT finished it. No distortion of lower symmetry was looked for, except any that an order of spins or orbitals brings, so the crystal may be unstable against one.", "The values with spin–orbit coupling rest on a further run, with no atom moved. All the others leave it out.", "The hull is built from a list of measured and predicted phases of these elements, in the same method. Most of those were relaxed by a learned potential and then loosely by DFT, which in a few left the potential's cell as it was.", "In our tests the cohesive energies of 22 transition metals missed by 0.4 eV per atom on average, and a compound carries its elements' errors in proportion.", "The states at the Fermi level are averaged over about 0.1 eV.", "A label such as Co1 counts that element's sites, in the structure's order.", "The formation energy is relative to ferromagnetic fcc Co (lower in r²SCAN+rVV10 than its usual form), fcc Pt and trigonal Te.", "Our list of phases has no other structure of this formula, so none was compared."], "structure": {"cell": {"a": 10.89, "b": 7.677, "c": 8.583, "beta": 129.21}, "sites": [["Co", "2a", 0, 0, 0], ["Co", "4f", 0.25, 0.25, 0.5], ["Pt", "2b", 0, 0.5, 0], ["Te", "4i", 0.048, 0, 0.3342], ["Te", "4i", 0.4462, 0, 0.651], ["Te", "8j", 0.2085, 0.2391, 0.1733]], "relaxed_in": "r²SCAN+rVV10", "before_relaxation": {"source": "a calculated one from the Alexandria database", "space_group": "C2/m", "cell": {"a": 10.959, "b": 7.753, "c": 8.632, "beta": 128.88}, "sites": [["Co", "2a", 0, 0, 0], ["Co", "4f", 0.25, 0.25, 0.5], ["Pt", "2b", 0, 0.5, 0], ["Te", "4i", 0.0493, 0, 0.3353], ["Te", "4i", 0.4443, 0, 0.6485], ["Te", "8j", 0.2075, 0.2382, 0.1728]]}}, "values": {"formation_energy_eV_per_atom": -0.235, "energy_above_hull_meV_per_atom": 19, "cohesive_energy_eV_per_atom": 3.66, "band_gap_eV": 0.0, "states_at_fermi_level_per_eV_per_atom": 0.4, "unenhanced_sommerfeld_coefficient_mJ_per_K2_per_mol_of_atoms": 0.94, "density_g_per_cm3": 8.32, "volume_Å3_per_atom": 23.17, "magnetic_order": "none", "formation_energy_with_spin_orbit_eV_per_atom": -0.233, "band_gap_with_spin_orbit_eV": 0.0, "states_at_fermi_level_with_spin_orbit_per_eV_per_atom": 0.38, "dimensions_of_bonding": 2, "is_polar": false, "nearest_neighbours_Å": {"Co–Te": 2.54, "Pt–Te": 2.66}, "neighbours": {"Co1": "6 Te (4 at 2.54 and 2 at 2.57 Å) [CoTe₆ octahedron, angles 83 to 97°]", "Co2": "6 Te (4 at 2.54 and 2 at 2.57 Å) [CoTe₆ octahedron, angles 82 to 98°]", "Pt": "6 Te (2 at 2.66 and 4 at 2.67 Å) [PtTe₆ octahedron, angles 82 to 98°]", "Te1": "3 Co at 2.57 Å", "Te2": "2 Co at 2.54 Å and 1 Pt at 2.66 Å", "Te3": "2 Co at 2.54 Å and 1 Pt at 2.67 Å"}, "shortest_distances_of_other_pairs_Å": {"Co–Co": 3.84, "Co–Pt": 3.84}, "lowest_mixture_of_other_formulas": [{"formula": "CoTe2", "space_group": "Pnnm", "share_of_atoms": 0.625, "formation_energy_eV_per_atom": -0.192, "structure_is_from": "the Materials Project"}, {"formula": "CoPt2Te6", "space_group": "P-31m", "share_of_atoms": 0.375, "formation_energy_eV_per_atom": -0.358, "structure_is_by_analogy": true}], "energy_above_that_mixture_meV_per_atom": 19}, "notes_on_the_results": {"notes": ["Through its 6 Te, each Co shares edges with 4 Co and 2 Pt. Through its 6 Te, Pt shares edges with 6 Co.", "The strongest bonds, judged by their lengths, form layers, and the shortest contact between those is Te–Te at 3.45 Å.", "The relaxed crystal is itself among the listed phases, one from Alexandria.", "No lower state came from starting with parallel or opposed spins."]}, "run_times": {"relaxation_and_ground_state": ["The learned potential PET-OMat, first guess at the structure, which DFT may not use (12 atoms): 8 s on 4 vCPUs (AMD EPYC).", "r²SCAN+rVV10 single point (12 atoms, 36 k-points, spin-polarised): 25 s on 4 vCPUs (AMD EPYC).", "r²SCAN+rVV10 single point, 16 runs (light settings): from 7 s (12 atoms, 150 k-points) to 82 s (24 atoms, 80 k-points, spin-polarised) on 16 vCPUs, summing to 7.2 min.", "r²SCAN+rVV10 relaxation, 2 runs (12 atoms): 21 s (150 k-points, 7 steps) and 32 s (336 k-points, 4 steps) on 16 vCPUs (AMD EPYC).", "r²SCAN+rVV10 single point with band energies (12 atoms, 150 k-points, bands at 220 k-points): 25 s on 16 vCPUs (AMD EPYC).", "r²SCAN+rVV10 single point with density of states (12 atoms, 72 k-points, 576-point k-mesh for the density of states): 22 s on 16 vCPUs (AMD EPYC).", "r²SCAN+rVV10+SOC single point with density of states (12 atoms, 72 k-points, 576-point k-mesh for the density of states): 58 s on 16 vCPUs (AMD EPYC).", "Together these used 2.7 vCPU-hours."]}}